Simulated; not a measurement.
{"formula": "Ba8PtN2", "space_group": "C2/m", "property": "relaxed structure and formation energy", "method": {"name": "r²SCAN+rVV10", "program": "our DFT code", "known_error": "On crystals of molecules or chains in our tests, it missed measured formation enthalpies by 0.07 eV per atom and volumes by 3% on average. Its competing phases and elements may have used any of our builds. Put on one zero, their energies agreed within 0.13 meV per atom in nine of ten, but about one magnetic run in fifty ended in another state."}, "notes": ["A learned potential took the relaxation's first steps, and DFT finished it. No distortion of lower symmetry was looked for, except any that an order of spins or orbitals brings, so the crystal may be unstable against one.", "The values with spin–orbit coupling rest on a further run, with no atom moved and the spins started along c. All the others leave it out. In our tests on six compounds, our DFT code and VASP differed by 0.01 eV per atom on average in the coupling's effect on the formation energy.", "The hull is built from a list of measured and predicted phases of these elements, in the same method. Most of those were relaxed by a learned potential and then loosely by DFT, which in a few left the potential's cell as it was.", "In our tests the cohesive energies of 22 transition metals missed by 0.4 eV per atom on average, and a compound carries its elements' errors in proportion.", "The states at the Fermi level are averaged over about 0.1 eV.", "A label such as Ba1 counts that element's sites, in the structure's order.", "The formation energy is relative to bcc Ba, fcc Pt and N₂ molecules.", "Our list of phases has no other structure of this formula, so none was compared.", "r²SCAN+rVV10 can give a metal moments that are too large, or that the real one lacks, and can choose the wrong order."], "caution": "Some of these results are doubtful; see the notes after them.", "structure": {"cell": {"a": 14.358, "b": 10.543, "c": 7.283, "beta": 89.65}, "sites": [["Ba", "4i", 0.1721, 0, 0.2885], ["Ba", "4i", 0.3608, 0, 0.7278], ["Ba", "8j", 0.1131, 0.1867, 0.7613], ["Pt", "2a", 0, 0, 0], ["N", "4i", 0.199, 0, 0.6275]], "relaxed_in": "r²SCAN+rVV10", "before_relaxation": {"source": "a calculated one from the Alexandria database", "space_group": "C2/m", "cell": {"a": 14.858, "b": 10.598, "c": 7.398, "beta": 91.33}, "sites": [["Ba", "4i", 0.1687, 0, 0.2914], ["Ba", "4i", 0.3536, 0, 0.7314], ["Ba", "8j", 0.1104, 0.1881, 0.7627], ["Pt", "2a", 0, 0, 0], ["N", "4i", 0.1947, 0, 0.6334]]}}, "values": {"formation_energy_eV_per_atom": -0.483, "energy_above_hull_meV_per_atom": 60, "cohesive_energy_eV_per_atom": 3.53, "band_gap_eV": 0.0, "states_at_fermi_level_per_eV_per_atom": 0.46, "unenhanced_sommerfeld_coefficient_mJ_per_K2_per_mol_of_atoms": 1.08, "density_g_per_cm3": 3.98, "volume_Å3_per_atom": 50.12, "magnetic_order": "ferromagnetic", "kind_of_order_is_decided_in_this_method": false, "net_moment_μB_per_formula_unit": 0.35, "formation_energy_with_spin_orbit_eV_per_atom": -0.469, "band_gap_with_spin_orbit_eV": 0.0, "dimensions_of_bonding": 1, "is_polar": false, "nearest_neighbours_Å": {"Ba–N": 2.44, "Ba–Pt": 3.08}, "neighbours": {"Ba1": "1 N at 2.50 Å and 1 Pt at 3.25 Å (N–Ba–Pt 139°)", "Ba2": "1 N at 2.44 Å", "Ba3": "1 N at 2.52 Å and 1 Pt at 3.08 Å (N–Ba–Pt 89°)", "Pt": "6 Ba (4 at 3.08 and 2 at 3.25 Å) [octahedron, angles 79 to 101°]", "N": "4 Ba (1 at 2.44, 1 at 2.50 and 2 at 2.52 Å) [NBa₄ tetrahedron, angles 103 to 117°]"}, "shortest_distances_of_other_pairs_Å": {"Ba–Ba": 3.94}, "lowest_mixture_of_other_formulas": [{"formula": "Ba3N", "space_group": "P6_3/mcm", "share_of_atoms": 0.364, "formation_energy_eV_per_atom": -0.48, "structure_is_from": "the Materials Project"}, {"formula": "Ba3Pt", "space_group": "R-3", "share_of_atoms": 0.364, "formation_energy_eV_per_atom": -0.534, "structure_is_from": "our own calculations"}, {"formula": "Ba2N", "space_group": "R-3m", "share_of_atoms": 0.273, "formation_energy_eV_per_atom": -0.637, "structure_is_from": "the Materials Project"}], "energy_above_that_mixture_meV_per_atom": 60}, "notes_on_the_results": {"notes": ["The strongest bonds, judged by their lengths, form chains, and the shortest contact between those is Ba–Ba at 4.53 Å.", "The magnetic order is undecided, since no order with opposed spins was tried.", "Its states at the Fermi level have no value with spin–orbit coupling, since the ground state and the further runs with it and without it don't all have the same net moment, which may or may not be the coupling's doing.", "The Ba–Ba contact of 4.53 Å isn't counted as a bond, but is at most 5% longer than the bonds in Ba metal, so the crystal's bonding may well be three-dimensional after all."]}, "run_times": {"relaxation_and_ground_state": ["The learned potential PET-MAD, first guess at the structure, which DFT may not use (11 atoms): 17 s on 4 vCPUs (AMD EPYC).", "Our DFT code, r²SCAN+rVV10 single point (11 atoms, 24 k-points, spin-polarised): 46 s on 4 vCPUs (AMD EPYC).", "Our DFT code, r²SCAN+rVV10 single point, 3 runs (11 atoms, 72 k-points, light settings): from 8 s to 36 s (spin-polarised) on 16 vCPUs (AMD EPYC), summing to 63 s.", "Our DFT code, r²SCAN+rVV10 relaxation, 4 runs (11 atoms): from 24 s (180 k-points, 2 steps) to 96 s (80 k-points, spin-polarised, 7 steps) on 16 vCPUs (AMD EPYC), summing to 3.6 min.", "Our DFT code, r²SCAN+rVV10 single point with band energies (11 atoms, 180 k-points, bands at 133 k-points, spin-polarised): 88 s on 16 vCPUs (AMD EPYC).", "Our DFT code, r²SCAN+rVV10 single point with density of states (11 atoms, 36 k-points, 288-point k-mesh for the density of states, spin-polarised): 39 s on 16 vCPUs (AMD EPYC).", "Our DFT code, r²SCAN+rVV10+SOC single point with density of states (11 atoms, 36 k-points, 288-point k-mesh for the density of states): 3.0 min on 16 vCPUs (AMD EPYC).", "Together these used 2.7 vCPU-hours."]}}